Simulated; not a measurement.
{"material": "amorphous As₅Te₈₁Se₁₄", "family": "infrared chalcogenide glasses", "design": {"base": "Te", "second": "Se", "second_percent": 14, "third": "As", "third_percent": 5, "fourth": null, "fourth_percent": 0}, "nominal_atomic_percent": {"As": 5.0, "Se": 14.0, "Te": 81.0}, "method": "One cell of this glass, which learned potentials quenched from the melt and DFT then relaxed. One cell's values scatter about the glass's. The melts were cooled under a load, which was chosen to bring six trial glasses near their measured densities. So fast a quench leaves more disorder than a real glass has, and the composition may really crystallise or unmix. VASP then calculated the cells in r²SCAN+rVV10 at one k-point, without spin. A cell counts as relaxed if no force is over 0.15 eV/Å. A learned potential proposes how the ions follow a strain or a field, and directions in which it slides are pinned. That can leave one cell's modulus a fifth too high. The moduli are Voigt's averages, an upper bound. Neighbours are counted within 0.4 Å of the sum of their covalent radii but not across four-membered rings, and their means are over the atoms. The mean bond length averages each kind of bond's median. The formation energy is from the elements' crystals and molecules, whose runs had their own cutoff and k-meshes, with no correction. The electrons' responses are plain r²SCAN's. The spectrum is of independent electrons on a finer mesh, with the empty bands raised by HSE06's shift. Tauc's line is fitted where α is 100,000 to 400,000 per cm. The index is at 1550 nm, from that spectrum alone. The index leaves out the defects' absorption, below the Tauc gap or under 0.25 eV in r²SCAN. A nearly gapless cell's index can be a fifth from the others'.", "check_against_measurements": {"summary": "Against measurements on chalcogenide films and glasses, this method's mean error, and its root-mean-square error in a change, were: density 3% low and 4% (32 cases, and 1 with no value); Young's modulus 14% low and 20% (32 cases); index 7% high and 11% (18 cases); dielectric constant κ 4% high and 24% (8 cases, and 2 with no value); Tauc gap 22% low and 29% (27 cases). Over amorphous materials of all sorts, they were 1% high and 2% for 50 bond lengths, and 1% high and 13% for 53 coordination numbers. Between like materials the Tauc gap did no better than predicting no change. There were too few cases to judge dielectric constant κ. No formation energy or thermal conductivity was compared.", "properties": {"density": {"bar": "met", "least_change_taken_as_resolved": "10%"}, "Young's modulus": {"bar": "missed, with an error in a change of 20%, against a bar of 13% and 44% for predicting no change", "least_change_taken_as_resolved": "22%"}, "refractive index": {"bar": "missed, with an error in a change of 11%, against a bar of 3.5% and 22% for predicting no change", "least_change_taken_as_resolved": "13%"}, "mean bond length": {"bar": "missed, with an error in a change of 2.7% among films, against a bar of 2% and 22% for predicting no change", "least_change_taken_as_resolved": "4%"}, "mean coordination number": {"bar": "missed, with an error in a change of 13% (15% among films), against a bar of 10% and 69% for predicting no change", "least_change_taken_as_resolved": "17%"}}, "failed": {"Tauc gap, between like materials": "an error in a change of 29%, against a bar of 9% and 24% for predicting no change"}}, "atoms_in_the_cell": {"As": 6, "Se": 14, "Te": 82}, "density_g_per_cm3": 5.513, "youngs_modulus_gpa": 18.827, "mean_coordination": 2.412, "mean_bond_length_angstrom": 2.78, "formation_energy_ev_per_atom": 0.113, "bulk_modulus_gpa": 16.729, "shear_modulus_gpa": 7.172, "failures": [], "structure_from_the_learned_potential": {"cubic_cell_side_angstrom": 15.189, "positions_angstrom": {"As": [[8.928, 7.393, 7.144], [13.476, 9.443, 0.669], [2.4, 14.416, 10.509], [3.965, 7.065, 8.512], [5.85, 3.838, 10.027], [6.063, 11.738, 13.097]], "Se": [[8.58, 1.981, 2.942], [5.057, 1.965, 4.177], [11.669, 3.627, 8.207], [2.734, 4.961, 2.966], [12.203, 13.071, 11.425], [4.193, 0.809, 10.143], [4.874, 1.763, 13.755], [0.704, 15.057, 2.01], [6.154, 9.498, 13.83], [9.864, 7.519, 4.878], [0.74, 0.971, 11.193], [5.191, 8.045, 10.336], [2.965, 9.051, 7.586], [0.328, 8.178, 0.758]], "Te": [[7.63, 4.408, 6.173], [1.787, 3.059, 14.656], [13.025, 4.151, 5.108], [10.386, 11.351, 5.145], [12.7, 6.794, 5.999], [0.44, 8.902, 3.994], [11.174, 0.566, 5.259], [11.731, 1.354, 12.344], [0.083, 10.773, 6.55], [8.372, 3.347, 9.769], [13.802, 1.009, 4.498], [14.3, 4.219, 11.334], [4.631, 11.244, 4.024], [14.587, 4.543, 14.379], [9.276, 2.073, 13.15], [2.721, 11.029, 13.055], [0.01, 6.485, 7.872], [13.282, 1.359, 14.754], [1.499, 2.721, 6.001], [9.769, 9.426, 8.662], [2.567, 13.76, 13.175], [9.155, 4.305, 3.888], [0.141, 12.193, 9.021], [5.545, 10.251, 1.361], [11.95, 6.382, 1.822], [12.891, 12.371, 3.321], [5.099, 4.054, 12.665], [1.741, 11.269, 2.654], [9.135, 8.318, 12.67], [10.879, 14.034, 2.059], [13.954, 9.69, 9.894], [5.133, 4.207, 2.622], [14.725, 13.438, 12.405], [11.834, 14.22, 7.504], [6.118, 13.017, 0.244], [14.708, 13.527, 5.377], [8.039, 5.553, 0.578], [1.642, 2.417, 2.136], [8.304, 12.07, 6.902], [8.473, 12.14, 12.03], [14.021, 0.497, 9.244], [14.579, 11.911, 0.988], [11.322, 5.028, 11.534], [1.484, 14.494, 7.557], [5.135, 6.325, 0.297], [11.546, 6.113, 8.798], [3.294, 8.436, 5.059], [8.076, 1.219, 7.493], [14.124, 4.915, 2.69], [1.817, 3.512, 10.516], [0.388, 7.147, 13.617], [10.832, 4.393, 0.016], [9.998, 11.191, 14.299], [11.816, 7.396, 12.839], [3.854, 13.069, 6.987], [12.37, 9.924, 7.471], [4.192, 2.374, 6.506], [11.946, 10.542, 11.806], [6.693, 1.912, 0.785], [6.758, 13.164, 9.634], [5.745, 6.291, 5.311], [11.598, 13.465, 14.627], [1.922, 6.466, 10.091], [7.726, 5.951, 12.86], [12.806, 9.003, 3.18], [14.279, 3.368, 8.549], [9.074, 8.126, 1.008], [4.841, 14.045, 3.596], [2.938, 13.947, 1.416], [1.685, 5.555, 5.745], [9.733, 15.058, 9.262], [7.706, 14.348, 5.426], [8.888, 11.136, 2.848], [11.114, 1.912, 1.37], [3.661, 8.1, 1.77], [7.778, 8.541, 3.549], [6.075, 15.147, 11.624], [6.679, 8.679, 6.593], [15.098, 10.578, 12.874], [7.03, 6.206, 9.873], [4.225, 11.957, 9.521], [8.196, 15.06, 14.745]]}}, "structure_relaxed_by_dft": {"cubic_cell_side_angstrom": 15.354, "positions_angstrom": {"As": [[9.295, 7.444, 7.217], [13.732, 9.606, 0.646], [2.522, 14.925, 10.668], [4.107, 7.238, 8.735], [5.923, 4.144, 9.81], [6.119, 11.807, 13.69]], "Se": [[7.802, 1.526, 3.065], [4.481, 1.556, 4.349], [11.951, 3.766, 8.12], [2.978, 5.146, 3.122], [12.707, 13.075, 11.379], [4.493, 0.843, 9.865], [5.014, 1.999, 13.43], [0.755, 0.088, 1.881], [6.052, 9.522, 14.277], [10.127, 7.733, 4.912], [0.943, 1.287, 11.375], [5.333, 8.219, 10.566], [3.181, 9.147, 7.601], [0.573, 8.593, 0.471]], "Te": [[8.289, 4.214, 6.081], [1.784, 3.298, 14.687], [13.018, 4.38, 4.943], [10.497, 11.668, 5.266], [12.949, 6.929, 6.146], [0.803, 8.902, 3.917], [11.247, 0.971, 5.885], [11.266, 1.245, 12.141], [0.189, 10.792, 6.608], [8.425, 3.542, 9.587], [13.8, 0.914, 4.724], [14.481, 4.354, 11.516], [4.379, 11.216, 4.336], [14.776, 4.844, 14.578], [8.948, 2.068, 13.207], [3.383, 11.7, 13.173], [15.345, 6.553, 7.95], [13.206, 1.451, 14.327], [0.768, 3.083, 5.636], [9.993, 9.52, 8.731], [3.052, 14.44, 13.264], [9.516, 3.3, 3.717], [0.24, 12.178, 9.073], [5.543, 10.179, 1.703], [12.19, 6.599, 1.657], [12.947, 12.406, 3.215], [5.117, 4.294, 12.418], [1.79, 11.469, 2.654], [9.341, 8.27, 13.171], [11.263, 14.476, 2.064], [14.058, 9.497, 9.925], [5.206, 3.948, 3.217], [15.124, 13.672, 12.459], [11.899, 14.593, 8.05], [6.154, 12.974, 0.722], [14.73, 13.604, 5.451], [7.864, 5.558, 0.75], [1.678, 2.517, 1.96], [8.411, 12.011, 7.141], [8.469, 12.094, 12.417], [14.067, 0.595, 9.603], [14.768, 12.114, 0.908], [11.485, 5.009, 11.753], [1.174, 14.567, 7.717], [5.21, 6.446, 0.048], [11.797, 6.14, 9.053], [3.731, 8.361, 5.148], [8.03, 0.966, 7.502], [14.28, 5.047, 2.525], [1.887, 3.807, 10.62], [0.453, 7.265, 13.658], [10.93, 4.655, 15.318], [10.044, 11.421, 14.613], [12.037, 7.48, 12.855], [3.629, 13.258, 7.05], [12.648, 10.005, 7.532], [3.22, 2.006, 6.492], [12.192, 10.622, 11.694], [6.497, 1.976, 0.731], [6.411, 12.593, 9.813], [6.196, 5.964, 5.385], [11.652, 13.702, 14.81], [2.013, 6.762, 10.268], [7.732, 5.982, 12.928], [13.406, 9.209, 3.232], [14.528, 3.46, 8.783], [9.008, 8.059, 0.973], [4.85, 14.104, 3.724], [2.973, 14.17, 1.42], [1.758, 5.781, 5.9], [9.449, 15.049, 9.48], [7.562, 14.194, 5.565], [8.866, 11.25, 3.119], [11.603, 2.157, 1.074], [3.793, 7.725, 2.003], [7.98, 8.597, 3.743], [6.281, 15.024, 11.242], [6.896, 8.407, 6.864], [0.406, 11.19, 13.436], [7.27, 6.435, 9.991], [3.648, 12.027, 9.583], [8.026, 15.309, 14.913]]}}, "run_times": ["melt and quench on a learned NEP in LAMMPS, and an anneal on PET-MAD-S 1.6, 6 runs (97 to 102 atoms): 987 to 1,106 s each on 4 vCPUs (AMD EPYC).", "r²SCAN+rVV10 relaxation in VASP, 6 runs (97 to 102 atoms): 1,390 to 3,454 s each on 16 vCPUs (AMD EPYC, Intel Xeon).", "a step, with no result, 4 runs: 87 to 14,021 s each on 16 vCPUs (AMD EPYC, Intel Xeon).", "r²SCAN+rVV10 elastic constants in VASP, 5 runs (97 to 102 atoms): 1,239 to 2,429 s each on 16 vCPUs (AMD EPYC).", "HSE06 levels in VASP, 4 runs (97 to 102 atoms): 251 to 439 s each on 16 vCPUs (AMD EPYC).", "r²SCAN optical spectrum in VASP, 4 runs (97 to 102 atoms): 705 to 1,125 s each on 16 vCPUs (AMD EPYC).", "r²SCAN+rVV10 elastic constants in VASP, with no result: 356 s on 16 vCPUs (AMD EPYC)."]}